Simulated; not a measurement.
{"subject": "Diffusion of one Cu adatom on Ru(0001) with a quarter monolayer of Cl", "series": ["Adatoms on Ru(0001) with a quarter monolayer of Cl, in which the adatom changes", "Cu adatoms on Ru(0001), with a quarter monolayer of an adsorbate, in which the adsorbate changes"], "substrate": "The cell has Ru₆₄Cl₄ and one adatom, in 10.79 × 10.79 Å at 60°, and is 23.5 Å high. It was cut from the hcp crystal (a = 2.697 Å in r²SCAN+rVV10, and r²SCAN+rVV10's c/a of 1.577), with close-packed rows along x, and its lowest 32 atoms are held. The added element's arrangement is a chosen model, p(2×2) and begun in the hcp hollows, and wasn't compared with others, such as mixed, clustered or misfitted ones. The clean slab was relaxed in each semilocal method, also from one random shake, which found nothing lower by over 0.02 eV. The lowest site's slab was also relaxed without its adatom. It ended under that clean slab, by 0.43 eV in r²SCAN+rVV10 (with atoms moved by up to 1.6 Å), 0.50 eV in PBEsol (with atoms moved by up to 1.6 Å) and 0.38 eV in RPBE (with atoms moved by up to 1.6 Å). So there adsorption energies count from that reconstructed layer, which this cell's size may select, and whose arrangement the site may or may not share. The clean surface's other values, the changes from it and the names of places are of the first structure. No other reconstruction was tried, whatever the real face does.", "method": {"r²SCAN+rVV10": "Plane-wave PAW in the DFT code, with a cutoff of 450 eV (the middle of a smooth one), 3 × 3 k-points centred on Γ, Gaussian smearing of 0.15 eV extrapolated to zero, and a dipole correction. Sites and saddles were run without spin, unless a test of each found a lower magnetic state. Each site and saddle is converged to 0.03 eV/Å on DFT's own forces, and each saddle's DFT curvature along its path is negative or nearly zero, unless a doubt says otherwise. Forces had an SCF tolerance of 1e-6 eV an atom, which is looser than the default. Each energy had the default, and the program's search for lower electronic states. In a magnetic slab that search keeps the order of the slab's moments.", "PBEsol": "Converged in the same way at its own lattice constant (-0.2%), with a cutoff of 420 eV. Its points began at r²SCAN+rVV10's, and it had no search of its own for other sites or paths.", "RPBE": "Converged in the same way at its own lattice constant (+1.4%), with a cutoff of 420 eV. r²SCAN+rVV10's points didn't give its barriers, so it had a search of its own, from those paths.", "search": "The learned potential PET-MAD-S v1.6.0 and then PET-OMAD-S v1.0.0, corrected to this case's 239 r²SCAN+rVV10 points, proposed the structures. From 10 unlike places it found 36 sites and traced 204 paths between sites. Exchange with the surface's atoms isn't covered. Every energy here is DFT's, but which sites a saddle joins, and the stability of each point in other directions, rest on that corrected potential.", "left_out": "The energies have no zero-point or thermal part, and no spin–orbit coupling. The cell is neutral, and the surface has no defects but those named."}, "known_errors": ["No measurement on a strained, capped, alloyed or partly covered metal was compared. Against 87 measured barriers on flat faces, mostly of metals, r²SCAN+rVV10's median error is 26% (0.08 eV), more often too high than too low, which misses our mark of 20%. Between cases that share an adatom or a substrate and differ by over 0.1 eV, it has the right order in 169 of 186 pairs, with a mean error of 47% of the mean difference. The measurements have errors too, and those of different laboratories sometimes differ severalfold. On the 67 that all three have, the median errors are 25% in r²SCAN+rVV10, 26% in PBEsol and 19% in RPBE.", "Against 26 measured adsorption energies of metal atoms, nearly all on metals, r²SCAN+rVV10's median error is 26% (0.53 eV; always guessing the measured median gives 15%), and it binds too strongly in 21. That misses our mark of 10%.", "A harder search from other starts, begun on another potential, was made for 24 random cases of this sort. It changed none of 31 barriers by over 0.03 eV, and 2 more had a value in only one of the searches. Rearranged structures are only met by chance, and it met one over 0.1 eV below the usual search's lowest in 1 of those cases. In one its lowest site was 1.6 eV (20%) higher.", "In 15 random cases on flat metals, two more layers with a finer k-mesh and more vacuum changed barriers by a mean of 0.01 eV (2% of their mean size) and at most 0.03 eV, and adsorption energies by a mean of 0.04 eV (1% or less of their mean size) and at most 0.14 eV. In 1 case the larger cell gave no barrier. In one more the two cells' lowest sites were unlike structures, 2.8 eV apart.", "In 11 random cases on flat metals, a wider cell changed barriers by a mean of 0.01 eV (3% of their mean size) and at most 0.07 eV, and adsorption energies by a mean of 0.04 eV (1% of their mean size) and at most 0.11 eV. In one more the two cells' lowest sites were unlike structures, 1.1 eV apart."], "meanings": "An adsorption energy is from the clean slab and the free atom, and is negative where the atom binds. A barrier for hopping is the highest saddle on the lowest route that was found from the adatom's lowest site to a copy of it, less that site's energy. A structure counts as rearranged, and not as a site, if an atom of the slab has left its place, or if the adatom lies over 2 Å below where it would touch the slab from above (by covalent radii). The capping Cl isn't counted in that height, so a site may lie between the caps or under them. At a site the Cl may have moved to the next hollow, but not off the slab.", "doubts": ["Some of these results are doubtful; see the notes after them."], "energies_eV": {"barrier for hopping, in the easiest direction": {"r²SCAN+rVV10": 0.361, "PBEsol": 0.402, "RPBE": 0.272}, "adsorption energy": {"r²SCAN+rVV10": -3.423, "PBEsol": -3.371, "RPBE": -2.561}}, "agreement_between_methods": ["The barrier for hopping spans 0.130 eV among these 3 methods, or 38% of their mean size.", "The adsorption energy spans 0.862 eV among these 3 methods, or 28% of their mean size.", "They agree on the sign of each energy that more than one of them gives."], "rates_per_second": {"about": "At 25, 100, 250 and 400 °C, for crossing one copy of that saddle from the site that its barrier counts from, by transition-state theory with no tunnelling or recrossing. The prefactors haven't been checked against measurements, and an error of 0.1 eV in a barrier changes a rate 49-fold at 25 °C and 5.6-fold at 400 °C.", "hopping, in the easiest direction": {"prefactor": "6.2e12, 7.8e12, 1.1e13, 1.4e13 (assumed to be kT/h, so these rates may be tenfold off or more)", "r²SCAN+rVV10": "4.9e6, 1.0e8, 3.6e9, 2.8e10", "PBEsol": "1.0e6, 2.9e7, 1.5e9, 1.4e10", "RPBE": "1.6e8, 1.6e9, 2.6e10, 1.3e11", "fastest_over_slowest": "1.6e2, 57, 18, 9.4"}}, "routes_in_r²SCAN+rVV10": {"barrier for hopping, in the easiest direction": "Routes of this height span the whole plane. On the corrected potential one of them has 8 moves, of 0.1, 1.2, 0.0, 1.4, 1.4, 0.5, 1.4 and 0.1 Å, and advances by (2.7, 4.7) Å. A move of under 0.3 Å is the surface's own rearrangement, such as a dimer's flip. At its highest saddle it is mostly the surface's atoms that move."}, "sites_and_saddles_in_r²SCAN+rVV10": {"lowest site": {"nearest_neighbours_A": "1 Ru at 2.48, 1 Ru at 2.49, 1 Ru at 2.55", "height_over_the_clean_slab's_outermost_atom_A": -0.0, "most_displaced_atom_of_the_slab": "Cl, by 1.61 Å, with its neighbours 1 Ru at 2.46, 1 Ru at 2.47, 1 Ru at 2.53 Å", "adatom's_Bader_charge_e": 0.11, "adatom's_Hirshfeld_moment_muB": 0.0, "atoms_around_the_adatom_A": "Cu 0.00 0.00 0.00; Ru -0.09 1.52 -1.96; Ru 1.26 -0.87 -1.96; Ru -1.45 -0.86 -1.92; Cl -2.88 -1.68 0.00; Ru 2.61 1.48 -1.94; Ru -2.77 1.50 -1.96; Ru -0.06 -3.21 -1.94; Ru -0.08 -0.07 -3.99; Cl 3.99 0.68 -0.01"}, "saddle of the hop": {"energy_over_the_lowest_site_eV": 0.361, "nearest_neighbours_A": "2 Ru at 2.49, 1 Ru at 2.57", "height_over_the_clean_slab's_outermost_atom_A": 0.02, "most_displaced_atom_of_the_slab": "Cl, by 1.55 Å, with its neighbours 2 Ru at 2.47, 1 Ru at 2.48 Å", "adatom's_Bader_charge_e": 0.11, "adatom's_Hirshfeld_moment_muB": 0.0, "adatom's_rough_share_of_the_motion_along_the_path": 0.0, "atoms_around_the_adatom_A": "Cu 0.00 0.00 0.00; Ru -0.12 -1.48 -2.00; Ru 1.23 0.85 -2.00; Ru -1.48 0.86 -1.92; Cl -2.93 1.70 -0.01; Ru 2.58 -1.49 -1.97; Ru -2.80 -1.52 -1.99; Ru -0.08 3.19 -1.99"}, "other site 1": {"energy_over_the_lowest_site_eV": 0.278, "nearest_neighbours_A": "1 Ru at 2.45, 1 Ru at 2.48, 1 Ru at 2.59", "height_over_the_clean_slab's_outermost_atom_A": -0.02, "most_displaced_atom_of_the_slab": "Cl, by 1.63 Å, with its neighbours 1 Ru at 2.46, 1 Ru at 2.47, 1 Ru at 2.54 Å", "adatom's_Bader_charge_e": 0.16, "adatom's_Hirshfeld_moment_muB": 0.0, "atoms_around_the_adatom_A": "Cu 0.00 0.00 0.00; Ru 0.13 1.47 -1.95; Ru -1.25 -0.96 -1.91; Ru 1.51 -0.94 -1.88; Cl 3.01 -0.13 0.06; Cl -2.69 -1.78 0.03; Ru -2.52 1.42 -1.94; Ru 2.80 1.40 -1.92; Ru 0.15 -3.26 -1.94; Ru 0.14 -0.16 -3.96"}, "other site 2": {"energy_over_the_lowest_site_eV": 0.345, "nearest_neighbours_A": "1 Cl at 2.29, 1 Ru at 2.49, 1 Ru at 2.56, 1 Ru at 2.57", "height_over_the_clean_slab's_outermost_atom_A": 0.03, "most_displaced_atom_of_the_slab": "Cl, by 1.56 Å, with its neighbours 2 Ru at 2.47, 1 Ru at 2.48 Å", "adatom's_Bader_charge_e": 0.26, "adatom's_Hirshfeld_moment_muB": 0.0, "atoms_around_the_adatom_A": "Cu 0.00 0.00 0.00; Cl -0.25 2.24 0.39; Ru -1.30 0.64 -2.03; Ru 1.43 0.64 -2.02; Ru 0.05 -1.63 -1.98; Ru 0.05 2.96 -1.96; Ru -2.59 -1.66 -1.99; Ru 2.74 -1.69 -1.97"}}, "in_the_other_searches": {"RPBE": {"lowest site": {"nearest_neighbours_A": "1 Ru at 2.53, 1 Ru at 2.55, 1 Ru at 2.64", "size_of_the_adatom's_moment_muB": 0.0}, "saddle of the easiest hop": {"nearest_neighbours_A": "1 Ru at 2.45, 1 Ru at 2.56", "size_of_the_adatom's_moment_muB": 0.0}}}, "clean_surface": {"work_function_eV": {"r²SCAN+rVV10": 4.89, "PBEsol": 4.73, "RPBE": 4.76}, "largest_Hirshfeld_moment_of_an_atom_muB": {"r²SCAN+rVV10": 0.2, "PBEsol": 0.0, "RPBE": 0.0}}, "free_atom": {"moment_muB": {"r²SCAN+rVV10": 1.0, "PBEsol": 1.0, "RPBE": 1.0}}, "notes_on_the_results": {"doubts": ["The search in r²SCAN+rVV10 and RPBE stopped at its limit of paths or time, with rival routes untraced, so a barrier may be too high, and the direction that is called the easiest is only the easiest that was found.", "The clean slab is magnetic in r²SCAN+rVV10 (up to 0.20 μB on an atom), but not in PBEsol and RPBE. That magnetism may be an error of the functional, which its values then carry."]}, "run_times": ["r²SCAN+rVV10 relaxation of a bulk metal in the DFT code (2 atoms): 12 s on 8 vCPUs (AMD EPYC).", "r²SCAN+rVV10 relaxation of a clean slab (68 atoms): 902 s on 16 vCPUs (AMD EPYC).", "search for sites and paths on the learned potential PET-MAD-S v1.6.0 (69 atoms): 2,854 s on 8 vCPUs (Intel Xeon).", "r²SCAN+rVV10 single points that steer the search in the DFT code, 49 runs (69 atoms): 41 to 613 s each on 16 vCPUs (AMD EPYC, AMD EPYC 9755, Intel Xeon).", "search for sites and paths on the learned potential PET-OMAD-S v1.0.0, corrected to the DFT points so far, 25 runs (69 atoms): 2,428 to 10,200 s each on 16 vCPUs (AMD EPYC, Intel Xeon).", "r²SCAN+rVV10 points that settle a minimum, and its search for lower states, in the DFT code, 4 runs (69 atoms): 1,004 to 1,427 s each on 16 vCPUs (AMD EPYC).", "r²SCAN+rVV10 points that settle a saddle, and its search for lower states, in the DFT code, 11 runs (69 atoms): 159 to 2,859 s each on 16 vCPUs (AMD EPYC, AMD EPYC 9755, Intel Xeon, Intel Xeon 6975P-C).", "r²SCAN+rVV10 single point of a clean slab, with the search for lower states, in the DFT code (68 atoms): 966 s on 16 vCPUs (AMD EPYC).", "r²SCAN+rVV10 states of a free atom in the DFT code (1 atoms): 31 s on 8 vCPUs (AMD EPYC).", "PBEsol relaxation of a bulk metal in the DFT code (2 atoms): 8 s on 8 vCPUs (AMD EPYC).", "PBEsol relaxation of a clean slab, 2 runs (68 atoms): 28 to 313 s each on 16 vCPUs (Intel Xeon).", "PBEsol single point of a clean slab, with the search for lower states, in the DFT code (68 atoms): 631 s on 16 vCPUs (Intel Xeon).", "PBEsol states of a free atom in the DFT code (1 atoms): 11 s on 8 vCPUs (AMD EPYC).", "PBEsol points that settle a minimum, and its search for lower states, in the DFT code, 2 runs (69 atoms): 365 s each on 16 vCPUs (AMD EPYC 9755, Intel Xeon 6975P-C).", "PBEsol points that settle a saddle, and its search for lower states, in the DFT code, 3 runs (69 atoms): 359 to 558 s each on 16 vCPUs (AMD EPYC 9755, Intel Xeon 6975P-C, Intel Xeon Platinum 8488C).", "RPBE relaxation of a bulk metal in the DFT code (2 atoms): 8 s on 8 vCPUs (AMD EPYC).", "RPBE relaxation of a clean slab, 2 runs (68 atoms): 29 to 333 s each on 16 vCPUs (Intel Xeon).", "RPBE single point of a clean slab, with the search for lower states, in the DFT code (68 atoms): 329 s on 16 vCPUs (Intel Xeon 6975P-C).", "RPBE states of a free atom in the DFT code (1 atoms): 11 s on 8 vCPUs (AMD EPYC).", "RPBE points that settle a minimum, and its search for lower states, in the DFT code, 4 runs (69 atoms): 388 to 499 s each on 16 vCPUs (AMD EPYC 9755, Intel Xeon 6975P-C).", "RPBE points that settle a saddle, and its search for lower states, in the DFT code, 6 runs (69 atoms): 457 to 502 s each on 16 vCPUs (AMD EPYC 9755, Intel Xeon 6975P-C).", "RPBE single points that steer the search in the DFT code, 11 runs (69 atoms): 147 to 291 s each on 16 vCPUs (AMD EPYC 9755, Intel Xeon 6975P-C, Intel Xeon Platinum 8488C).", "RPBE single points that steer the search in the DFT code, 28 runs (69 atoms): 9 to 27 s each on one H100.", "RPBE points that settle a saddle, and its search for lower states, in the DFT code, 7 runs (69 atoms): 33 to 54 s each on one H100.", "RPBE points that settle a minimum, and its search for lower states, in the DFT code, 4 runs (69 atoms): 29 to 110 s each on one H100.", "r²SCAN+rVV10 relaxation of a clean slab (68 atoms): 16 s on one H100.", "r²SCAN+rVV10 single point of a clean slab, with the search for lower states, in the DFT code (68 atoms): 41 s on one H100.", "PBEsol relaxation of a clean slab (68 atoms): 19 s on one H100.", "PBEsol single point of a clean slab, with the search for lower states, in the DFT code (68 atoms): 26 s on one H100.", "RPBE relaxation of a clean slab (68 atoms): 11 s on one H100.", "RPBE single point of a clean slab, with the search for lower states, in the DFT code (68 atoms): 28 s on one H100."]}